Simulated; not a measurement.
{"title": "HCl splitting its H–Cl bond, from starts over Zr and O, on hydroxylated monoclinic ZrO₂(-111), with 2.3 terminal OH, 2.3 bridging OH and 2.3 H₂O per nm²", "sort": "an etchant's dissociation", "process": "chemical etching, by neutral molecules or atoms in a vacuum, with no ions, light or solvent", "equation": "the surface + HCl(g) → Cl (on 1 Zr) + H (on 1 O)", "notation": "A star marks an atom that is bound to the rest of the solid, a dot a dangling bond, and (g) one molecule or atom in the gas.", "surface": "hydroxylated monoclinic ZrO₂(-111), with 2.3 terminal OH, 2.3 bridging OH and 2.3 H₂O per nm².", "molecules": ["HCl, hydrogen chloride"], "series": [{"series": "A molecule parts over two of the surface's atoms (the proton's relay: none; the surface: hydroxylated monoclinic ZrO₂(-111), with 2.3 terminal OH, 2.3 bridging OH and 2.3 H₂O per nm²; the atoms to which its halves are drawn: Zr and O)", "what_changes": "the etchant", "here": "HCl"}, {"series": "A molecule parts over two of the surface's atoms (the etchant: HCl; the proton's relay: none; the atoms to which its halves are drawn: a cation and O)", "what_changes": "the surface and its site", "here": "hydroxylated monoclinic ZrO₂(-111), with 2.3 terminal OH, 2.3 bridging OH and 2.3 H₂O per nm²; Zr and O"}], "method": {"slab": "The slab was cut from the bulk crystal, with 3 trilayers, of which the lowest is held. Water was partly split on it, at places that were sought with the learned potential PET-MAD and ranked in r²SCAN+rVV10. Its back has the same ending, which is held too. For this record DFT relaxed all but the 54 held atoms of the slab's 144 (Zr₃₆H₂₄O₈₄), in a periodic cell of 11.97 by 12.18 Å at 114° (1.33 nm²) that is 27.5 Å high. The cell's sides and the held atoms' places were set beforehand, with our DFT code, another plane-wave PAW code.", "dft": "Plane-wave PAW DFT in VASP 6.6.1, with a cutoff of 500 eV, the Γ point alone, Gaussian smearing of 0.01 eV and a dipole correction. Each gas is one molecule in a box, at the same cutoff. The PAW datasets are VASP's Cl_h, H_GW, O_GW_new and Zr_sv_GW, whose projectors are applied in real space on slabs. Structures were converged on r²SCAN+rVV10's own forces, to 0.03 eV/Å unless a doubt says otherwise, by our optimiser, in which a learned potential only chooses the next point. Each energy is then a single point from a fresh start, with its total moment held at a whole number. Where a closed shell on a slab had orbitals that polarise easily, or a narrow gap, a start with opposed moments was tried too, and a triplet if that won, if the gap was narrow or, in r²SCAN+rVV10, if one atom had filled and empty levels close together. A molecule with a small gap was tried at other total moments. Other methods began from r²SCAN+rVV10's moments, and on a slab kept an open shell's total. The lowest state is given, and that search can miss a lower one. The values in HSE06-D3(BJ), rev-vdW-DF2 and RPBE are such single points on r²SCAN+rVV10's structures, and not those methods' own minima or saddles. RPBE has no dispersion term, so can put a state that dispersion binds, as it does a large adsorbed molecule, far too high. Short launches in RPBE start each run, seed its spins, and print the charges of r²SCAN+rVV10's orbitals, which they then hold still. Their energies and forces, of which VASP can warn, aren't used. HSE06's exact exchange is on VASP's coarser grid (PRECFOCK = Fast), which by an estimate puts about 1% of such cases off by 0.02 to 0.05 eV, or over 10% of a small value.", "search": "Paths were searched with the potential PET-MAD (PET-MAD-S 1.6, learned from r²SCAN without spin), with D3(BJ) added. From 2 choices of reacting atoms it relaxed 128 poses with the bonds half made, tried to climb from 3 of them to saddles, and drove the bonds from 16 other starts, and found 16 paths, repeats included. One of the lowest paths was then tried in DFT. A lower path, or another reaction altogether, may exist. Any barrier between the gas and the path's start wasn't searched for in DFT. Beside those counts, a second search from 23 new starts, with another learned potential, offered DFT no further path.", "zero_point_terms": "They are harmonic, from the vibrations of 12 atoms at and around the reacting bonds, with all the others held. DFT's are from central differences of 0.03 Å, which soften the turning of an X–H, so that a free H₂'s or HF's reads up to about 200i cm⁻¹. "}, "known_errors": ["This sort of step hasn't been checked against measurements. Where 17 saddles from the same search were set against experiments, mostly for small molecules on silicon and metals, r²SCAN+rVV10's energy from the gas was off by 0.38 eV on average (70% of their mean size), and too low in 16. These checks, and any counts of repeated searches, are from calculations in our DFT code, another code. The quickest 26 of 28 steps that were searched afresh in both codes had the same sort of outcome, though in one a search found only a part of the path. Their r²SCAN+rVV10 barriers and other energies differed by a mean 0.018 eV (under 2%), and by at most 0.05 eV but for two reaction energies (0.13 and 0.28 eV), whose searches probably found different products. The other 2 weren't compared.", "In a random 44 steps with a whole barrier, a harder search from another seed moved that by a mean 0.04 eV (3%), and lowered no highest saddle by over 0.05 eV, but in two it found only a barrier 0.3 or 0.5 eV (5 or 48%) higher. Of eight with a partial or stray path, it lowered one by 1.05 eV (75% of those barriers' mean). Of 11 with no barrier, it gave a saddle in one. ", "Energies are electronic ones, extrapolated to no smearing, with no zero-point, thermal or entropy terms and no spin–orbit coupling. They hold for this slab and coverage, and the slab's size wasn't varied for this case."], "reacting_bonds": {"mechanism_searched": "The molecule's Cl is drawn towards Zr, but may end elsewhere. Its H is drawn towards O, but may end elsewhere.", "site_and_mechanism": "over two bonded atoms", "bonds_to_break": ["Cl145–H146"], "pairs_that_the_search_drew_together": ["Zr115–Cl145", "O118–H146"]}, "outcome": "No barrier was found along this path. DFT followed it downhill to the reacted state. It starts 0.41 eV below the reactants apart, with the gas's nearest atom 2.6 Å from one of the surface's. That took a rough scan of the bonds' lengths out of a shallow minimum, which rose by no more than 0.05 eV.", "values": [{"quantity": "barrier from the path's start to its end", "definition": "No saddle was found, in r²SCAN+rVV10. The other methods didn't test that.", "eV": {"r²SCAN+rVV10": 0.0}}, {"quantity": "adsorption energy"}, {"quantity": "reaction energy", "definition": "The energy of the path's end less that of the reactants apart. It's negative where the step releases energy. The product is the minimum in which this path ends, and may not be the lowest.", "eV": {"r²SCAN+rVV10": -1.56, "HSE06-D3(BJ)": -1.68, "rev-vdW-DF2": -1.32, "RPBE": -0.7}, "agreement": "The slab's 3 methods with dispersion agree on the sign, and span 0.36 eV, or 23% of r²SCAN+rVV10's value. RPBE, without dispersion, has the same sign as r²SCAN+rVV10.", "zero_point_term_to_add_eV": {"r²SCAN+rVV10": 0.14}}, {"quantity": "reaction energy to the lowest product found", "definition": "The energy of the same bond's splitting, to the lowest product of a separate search over sites and conformers, which a learned potential proposed and DFT relaxed. No path to that product was calculated. This case's series take this value. Its route or site: over two bonded atoms. In it Zr115 is bonded to O110, O91, O121, O94, O125, O118 and Cl145; O118 is bonded to H146, Zr112, Zr103 and Zr115; Cl145 is bonded to Zr115; H146 is bonded to O118.", "eV": {"r²SCAN+rVV10": -1.63, "HSE06-D3(BJ)": -1.74, "rev-vdW-DF2": -1.38, "RPBE": -0.77}, "agreement": "The slab's 3 methods with dispersion agree on the sign, and span 0.36 eV, or 22% of r²SCAN+rVV10's value. RPBE, without dispersion, has the same sign as r²SCAN+rVV10."}], "states": {"about": "All of these are r²SCAN+rVV10's, unless a key names another method. An atom's number is its place in the cell, and a bonded neighbour is any atom within about 1.3 times the sum of the covalent radii, which at a saddle can be a mere contact. Energies count from the surface before the step, with any arriving gas far away. Stiff vibrations are the harmonic ones above 1300 cm⁻¹, of the atoms around the reacting bonds alone. A slab's gap and edges are those of the whole thin slab at its k-points, surface states and underside included, so they aren't the material's own. Where a molecule has no bound empty level, its LUMO is a state of its box. The dipole is the whole cell's, and is positive where its positive end is on top. Bader's charges are from VASP's smooth valence density, in basins that critic2 found, and in tests lay up to 0.23 e from those of our DFT code (about 6% of Si's, and 10% of H's). ", "in_order": [{"state": "the surface before the step", "is": "a minimum", "stiff_vibrations_per_cm": [3546], "bonded_neighbours_Å": {"Zr115": "O91 2.00, O110 2.06, O94 2.13, O118 2.17, O125 2.18, O121 2.19", "O118": "Zr115 2.17, Zr103 2.19, Zr112 2.19"}, "bader_charges_e": {"Zr115": 2.67, "O118": -1.35}, "gap_eV": {"r²SCAN+rVV10": 4.48, "HSE06-D3(BJ)": 5.58}, "band_edges_from_the_vacuum_eV": {"r²SCAN+rVV10": {"highest_filled": -6.65, "lowest_empty": -2.17}, "HSE06-D3(BJ)": {"highest_filled": -7.37, "lowest_empty": -1.79}}, "dipole_e_Å": -0.01}, {"state": "the arriving gas", "is": "a molecule of HCl", "lengths_Å": {"Cl145–H146": 1.28}, "stiff_vibrations_per_cm": [2979], "bonded_neighbours_Å": {"Cl145": "H146 1.28", "H146": "Cl145 1.28"}, "bader_charges_e": {"Cl145": -0.3, "H146": 0.3}, "homo_lumo_gap_eV": {"r²SCAN+rVV10": 7.79, "HSE06-D3(BJ)": 8.3}}, {"state": "the path's start", "is": "a minimum", "energy_eV": -0.41, "lengths_Å": {"Cl145–H146": 1.28, "Zr115–Cl145": 2.98, "O118–H146": 3.39}, "stiff_vibrations_per_cm": [2911, 3525], "bonded_neighbours_Å": {"Zr115": "O91 2.02, O110 2.05, O94 2.14, O118 2.18, O121 2.21, O125 2.22, Cl145 2.98", "O118": "Zr112 2.17, Zr115 2.18, Zr103 2.19", "Cl145": "H146 1.28, Zr115 2.98", "H146": "Cl145 1.28"}, "bader_charges_e": {"Zr115": 2.67, "O118": -1.35, "Cl145": -0.28, "H146": 0.31, "sum over the atoms from the gas": 0.03}, "gap_eV": {"r²SCAN+rVV10": 4.47, "HSE06-D3(BJ)": 5.57}, "dipole_e_Å": 0.12}, {"state": "the path's end", "is": "a minimum", "energy_eV": -1.56, "lengths_Å": {"Cl145–H146": 2.21, "Zr115–Cl145": 2.59, "O118–H146": 0.98}, "stiff_vibrations_per_cm": [3540, 3803], "bonded_neighbours_Å": {"Zr115": "O110 2.00, O91 2.10, O121 2.15, O94 2.18, O125 2.20, O118 2.40, Cl145 2.59", "O118": "H146 0.98, Zr112 2.23, Zr103 2.32, Zr115 2.40", "Cl145": "Zr115 2.59", "H146": "O118 0.98"}, "bader_charges_e": {"Zr115": 2.65, "O118": -1.39, "Cl145": -0.72, "H146": 0.65, "sum over the atoms from the gas": -0.06}, "gap_eV": {"r²SCAN+rVV10": 4.44, "HSE06-D3(BJ)": 5.51}, "dipole_e_Å": -0.25}]}, "structures": {"about": "Positions in Å of the reacting groups and the atoms that hold them, with the vacuum along +z. The minima and saddles are r²SCAN+rVV10's. The slab is periodic in its plane, so two bonded atoms may be printed a cell apart.", "the path's start": "O91 6.07 6.40 13.71; O94 3.27 7.31 14.02; Zr103 2.03 5.72 14.86; O110 6.33 8.87 14.97; Zr112 4.51 3.29 15.03; Zr115 5.04 7.29 15.21; O118 4.08 5.36 15.54; O121 3.92 9.13 15.67; O125 6.77 6.40 16.28; Cl145 4.52 7.54 18.13; H146 5.30 6.57 18.45", "the path's end": "O91 6.03 6.38 13.77; O94 3.30 7.27 14.10; Zr103 1.97 5.74 14.88; O110 6.36 8.93 15.02; Zr112 4.56 3.18 15.00; Zr115 5.09 7.42 15.33; O118 4.10 5.26 15.66; O121 3.94 9.22 15.62; O125 6.83 6.40 16.21; Cl145 4.44 7.19 17.84; H146 4.13 5.37 16.63"}, "run_times": ["search for the step's paths with the learned potential PET-MAD and D3(BJ) (146 atoms): 807 s on 16 vCPUs (AMD EPYC).", "starts for a second search with the learned potential PET-MAD and D3(BJ) (146 atoms): 545 s on 8 vCPUs (AMD EPYC).", "searches for saddles and their ends with a learned potential, and not DFT (146 atoms): 10 s on one shared H100.", "r²SCAN+rVV10 relaxation in VASP, with the learned potential PET-MAD choosing the steps, 4 runs (144 to 146 atoms): 481 to 1,423 s each on 32 vCPUs (AMD EPYC, Intel Xeon).", "r²SCAN+rVV10 single point in VASP, after a rough start in RPBE, 6 runs (144 to 146 atoms): 455 to 717 s each on 32 vCPUs (AMD EPYC).", "r²SCAN+rVV10 relaxation of a molecule in VASP, with the learned potential PET-MAD choosing the steps (2 atoms): 57 s on 8 vCPUs (AMD EPYC).", "r²SCAN+rVV10 single point of a molecule in VASP, after a rough start in RPBE (2 atoms): 91 s on 8 vCPUs (AMD EPYC).", "r²SCAN+rVV10 search for saddles and their ends in VASP, with the learned potential PET-MAD choosing the steps (146 atoms): 12,686 s on 32 vCPUs (Intel Xeon).", "search for the lowest product with the learned potential PET-MAD and D3(BJ) (146 atoms): 917 s on 16 vCPUs (AMD EPYC).", "rev-vdW-DF2 single point in VASP, after a rough start in RPBE, 4 runs (144 to 146 atoms): 306 to 496 s each on 16 vCPUs (AMD EPYC).", "RPBE single point in VASP, after a rough start in RPBE, 4 runs (144 to 146 atoms): 275 to 464 s each on 16 vCPUs (AMD EPYC).", "HSE06-D3(BJ) single point in VASP, after a rough start in RPBE, 4 runs (144 to 146 atoms): 1,268 to 2,116 s each on 32 vCPUs (AMD EPYC, Intel Xeon).", "rev-vdW-DF2 single point of a molecule in VASP, after a rough start in RPBE (2 atoms): 48 s on 8 vCPUs (AMD EPYC).", "RPBE single point of a molecule in VASP, after a rough start in RPBE (2 atoms): 26 s on 8 vCPUs (AMD EPYC).", "HSE06-D3(BJ) single point of a molecule in VASP, after a rough start in RPBE (2 atoms): 37 s on 8 vCPUs (AMD EPYC).", "r²SCAN+rVV10 force constants by finite differences in VASP, 3 runs (144 to 146 atoms): 10,662 to 20,405 s each on 32 vCPUs (Intel Xeon).", "r²SCAN+rVV10 force constants by finite differences in VASP (2 atoms): 359 s on 8 vCPUs (AMD EPYC)."]}